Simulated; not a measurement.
{"material": "Ag(001) on ZnF₂(110) (rutile structure)", "family": "metal films on oxides and halides", "design": {"metal": "Ag(001)", "substrate": "ZnF2(110)"}, "interface": "Ag(001) on ZnF₂(110) (rutile structure)", "metal_structure": "fcc", "model": "A clean film on a clean face, at 0 K. It is strained to a common cell with at least six of its atoms to a layer, and never to a smaller one or a multiple of that, even where the two lattices match, so it usually meets the face at many different sites. The work of adhesion is the work to part them, or twice the metal's surface energy if that is less. The contact angle follows from it by the Young–Dupré equation.", "method": "r²SCAN+rVV10 with PAW at 450 eV, in the DFT code. The learned potential PET-MAD searched for the face's reconstruction and the film's placing, and DFT relaxed the lowest that it found, with the ceramic's lower half held and the film's outer layers rigid. There is no dipole correction. Each material's crystal and surface energy, and an insulator's band edges, were calculated once beforehand, and aren't among this design's timed runs.", "check_against_measurements": {"summary": "The work of adhesion was compared with published wetting, mostly read at second hand (Harding 1970, Ogino 1973, Li 1992, Gladkikh 2015, and others). Nearly all is of liquid drops, whose works were divided by 0.78, the median ratio of the liquids' measured tensions to the calculated surface energies. On 46 pairs, changes were 0.73 J/m² off, against 0.84 for predicting none, but changes of substrate alone were no better than predicting none, and Fe, Co and Ni on silica came out about 1 J/m² too low. So the least change is supported only for a change of metal. A single contact angle, fitted to all pairs, does better, at 0.60. Pairs that reacted in the laboratory were left out, though some are allowed here, such as Ti on MgO. The angle was not scored, and the height and the barrier are unchecked. Three pairs that were found later, on Y₂O₃ and BaTiO₃, were missed by 0.4 to 0.6 J/m², and leave those figures nearly as they are. Only 16 of the listed crystals were compared, so the rest are unchecked, as are films of Sb, Bi and compounds.", "properties": {"work of adhesion": {"bar": "missed, with an error in a change of 0.73 J/m² where at most 0.45 was allowed, and 73% of signs right where 80% were needed", "least_change_taken_as_resolved": "0.8 J/m²"}}, "failed": {"a work of adhesion's change between two substrates": "an error in a change of 0.68 J/m², against a bar of 0.45 and 0.60 for predicting no change"}}, "warnings": ["A barrier below about 1 eV may be no barrier at all, since r²SCAN's Fermi level stops near its own conduction edge, which lies up to 0.8 eV below HSE06's."], "work_of_adhesion_J_per_m2": 0.61, "work_to_part_J_per_m2": 0.61, "work_to_part_before_sides_relax_J_per_m2": 0.76, "work_to_part_by_PET_MAD_J_per_m2": 0.5, "given_back_as_sides_relax_J_per_m2": {"film": 0.04, "ceramic": 0.11}, "contact_angle_degrees": 122, "metal_surface_energy_J_per_m2": 1.29, "ceramic_surface_energy_mean_of_both_faces_J_per_m2": 0.74, "first_layer_above_highest_ceramic_atom_angstrom": 1.99, "first_layer_to_nearest_ceramic_atom": {"Ag–F": {"least_angstrom": 2.27, "mean_angstrom": 2.77, "film_atoms": 12, "film_atoms_near_the_least": 5, "near_means_within_angstrom": 0.35}, "Ag–Zn": {"least_angstrom": 3.35, "mean_angstrom": 3.55, "film_atoms": 12, "film_atoms_near_the_least": 10, "near_means_within_angstrom": 0.35}}, "in_the_top_angstrom_of_a_cell_of_the_bare_face": "1 F", "area_angstrom2": 103.3, "film_principal_strains": [0.0628, -0.025], "angle_as_laid_between_film_shortest_in_plane_bond_and_face_shortest_repeat_degrees": 23.0, "k_mesh": [4, 2, 1], "electron_barrier_with_HSE06_edges_eV": 0.98, "ceramic_HSE06_gap_on_its_mesh_eV": 6.19, "barrier_range_over_the_middle_atoms_eV": 1.0, "barrier_definition": "The bulk's HSE06 conduction edge, lined up on the electrostatic potential at the slab's middle atoms, less the slab's r²SCAN+rVV10 Fermi level. The range is the span of those atoms' line-ups. That span is between single sites of a thin, relaxed slab, and isn't the mean's error. In 173 test designs the innermost atoms alone moved the mean by at most about 0.25 eV.", "bulk_HSE06_and_r2SCAN_edges_seconds_on_16_CPUs": 20, "crystals": ["ZnF₂ is indexed in P42/mnm, with a = 4.683 Å, c = 3.118 Å, as DFT relaxed it. It started from the Crystallography Open Database's entry 2103615, which PET-MAD relaxed first."], "structure_relaxed_by_PET_MAD": {"cell_angstrom": [[-6.623, 0.0, 0.0], [0.0, -15.592, 0.0], [0.0, 0.0, 28.48]], "elements": ["F", "F", "F", "F", "F", "F", "F", "F", "F", "F", "F", "F", "F", "F", "F", "Zn", "Zn", "Zn", "Zn", "Zn", "Zn", "Zn", "Zn", "Zn", "Zn", "F", "F", "F", "F", "F", "F", "F", "F", "F", "F", "F", "F", "F", "F", "F", "F", "F", "F", "F", "F", "Zn", "Zn", "Zn", "Zn", "Zn", "Zn", "Zn", "Zn", "Zn", "Zn", "F", "F", "F", "F", "F", "F", "F", "F", "F", "F", "F", "F", "F", "F", "F", "F", "F", "F", "F", "F", "Zn", "Zn", "Zn", "Zn", "Zn", "Zn", "Zn", "Zn", "Zn", "Zn", "F", "F", "F", "F", "F", "Ag", "Ag", "Ag", "Ag", "Ag", "Ag", "Ag", "Ag", "Ag", "Ag", "Ag", "Ag", "Ag", "Ag", "Ag", "Ag", "Ag", "Ag", "Ag", "Ag", "Ag", "Ag", "Ag", "Ag", "Ag", "Ag", "Ag", "Ag", "Ag", "Ag", "Ag", "Ag", "Ag", "Ag", "Ag", "Ag", "Ag", "Ag", "Ag", "Ag", "Ag", "Ag", "Ag", "Ag", "Ag", "Ag", "Ag", "Ag"], "positions_angstrom": [[-3.312, -12.477, 5.5], [-3.312, -9.358, 5.5], [-3.312, -6.24, 5.5], [-3.312, -3.122, 5.5], [-3.312, -0.003, 5.5], [-5.395, -10.916, 6.632], [-5.395, -7.797, 6.632], [-5.395, -4.679, 6.632], [-5.395, -1.56, 6.632], [-5.395, -14.034, 6.632], [-1.228, -10.916, 6.632], [-1.228, -7.797, 6.632], [-1.228, -4.679, 6.632], [-1.228, -1.56, 6.632], [-1.228, -14.034, 6.632], [-0.001, -12.475, 6.827], [-0.001, -9.356, 6.827], [-0.001, -6.238, 6.827], [-0.001, -3.12, 6.827], [-0.001, -0.001, 6.827], [-3.312, -10.917, 6.641], [-3.312, -7.799, 6.641], [-3.312, -4.68, 6.641], [-3.312, -1.562, 6.641], [-3.312, -14.036, 6.641], [-3.311, -12.475, 8.071], [-3.311, -9.356, 8.071], [-3.311, -6.238, 8.071], [-3.311, -3.12, 8.071], [-3.311, -0.001, 8.071], [-0.0, -12.474, 8.789], [-0.0, -9.355, 8.789], [-0.0, -6.237, 8.789], [-0.0, -3.119, 8.789], [-0.0, -0.0, 8.789], [-2.005, -10.914, 10.085], [-2.005, -7.796, 10.085], [-2.005, -4.678, 10.085], [-2.005, -1.559, 10.085], [-2.005, -14.033, 10.085], [-4.617, -10.914, 10.085], [-4.617, -7.796, 10.085], [-4.617, -4.678, 10.085], [-4.617, -1.559, 10.085], [-4.617, -14.033, 10.085], [-3.311, -12.474, 10.085], [-3.311, -9.355, 10.085], [-3.311, -6.237, 10.085], [-3.311, -3.118, 10.085], [-3.311, 0.0, 10.085], [0.0, -10.914, 10.085], [0.0, -7.796, 10.085], [0.0, -4.678, 10.085], [0.0, -1.559, 10.085], [0.0, -14.033, 10.085], [-0.001, -12.475, 11.446], [-0.001, -9.356, 11.445], [-0.006, -6.242, 11.453], [0.001, -3.117, 11.453], [-0.002, -0.003, 11.446], [-3.306, -12.476, 12.138], [-3.311, -9.352, 12.162], [-3.31, -6.251, 12.145], [-3.303, -3.11, 12.146], [-3.303, -0.01, 12.159], [-5.367, -10.916, 13.617], [-5.378, -7.805, 13.643], [-5.366, -4.684, 13.608], [-5.356, -1.564, 13.635], [-5.362, -14.039, 13.612], [-1.247, -10.92, 13.623], [-1.257, -7.805, 13.641], [-1.248, -4.684, 13.623], [-1.236, -1.563, 13.648], [-1.243, -14.043, 13.624], [0.006, -12.48, 13.4], [-0.002, -9.362, 13.397], [-0.005, -6.242, 13.41], [0.012, -3.126, 13.41], [0.014, -0.006, 13.4], [-3.306, -10.91, 13.457], [-3.317, -7.808, 13.48], [-3.307, -4.681, 13.435], [-3.295, -1.557, 13.48], [-3.302, -14.045, 13.453], [-3.307, -12.48, 14.688], [-3.305, -9.368, 14.77], [-3.336, -6.236, 14.709], [-3.285, -3.131, 14.717], [-3.311, -0.001, 14.762], [-3.967, -3.496, 16.934], [-1.051, -2.188, 16.886], [-5.057, -0.868, 16.874], [-2.663, -6.052, 16.937], [-6.628, -4.771, 16.878], [-4.511, -9.974, 16.893], [-1.596, -8.687, 16.875], [-5.6, -7.361, 16.883], [-3.325, -12.573, 16.99], [-0.535, -11.284, 16.897], [-2.135, -15.166, 16.897], [-6.117, -13.861, 16.887], [-5.799, -2.83, 18.917], [-3.05, -1.526, 18.855], [-0.29, -0.23, 18.905], [-4.685, -5.438, 18.882], [-1.95, -4.112, 18.888], [-6.351, -9.324, 18.904], [-3.593, -8.024, 18.852], [-0.838, -6.723, 18.917], [-5.248, -11.926, 18.91], [-2.499, -10.606, 18.881], [-4.148, -14.539, 18.876], [-1.395, -13.22, 18.91], [-3.871, -3.48, 20.942], [-1.112, -2.181, 20.942], [-4.975, -0.882, 20.942], [-2.767, -6.079, 20.942], [-6.63, -4.779, 20.942], [-4.423, -9.977, 20.942], [-1.664, -8.677, 20.942], [-5.527, -7.378, 20.942], [-3.319, -12.575, 20.942], [-0.56, -11.276, 20.942], [-2.215, -15.174, 20.942], [-6.079, -13.875, 20.942], [-5.803, -2.83, 22.98], [-3.043, -1.531, 22.98], [-0.284, -0.232, 22.98], [-4.699, -5.429, 22.98], [-1.94, -4.13, 22.98], [-6.355, -9.327, 22.98], [-3.595, -8.028, 22.98], [-0.836, -6.728, 22.98], [-5.251, -11.926, 22.98], [-2.491, -10.626, 22.98], [-4.147, -14.524, 22.98], [-1.388, -13.225, 22.98]]}, "structure_relaxed_by_DFT": {"cell_angstrom": [[-6.623, 0.0, 0.0], [0.0, -15.592, 0.0], [0.0, 0.0, 28.48]], "elements": ["F", "F", "F", "F", "F", "F", "F", "F", "F", "F", "F", "F", "F", "F", "F", "Zn", "Zn", "Zn", "Zn", "Zn", "Zn", "Zn", "Zn", "Zn", "Zn", "F", "F", "F", "F", "F", "F", "F", "F", "F", "F", "F", "F", "F", "F", "F", "F", "F", "F", "F", "F", "Zn", "Zn", "Zn", "Zn", "Zn", "Zn", "Zn", "Zn", "Zn", "Zn", "F", "F", "F", "F", "F", "F", "F", "F", "F", "F", "F", "F", "F", "F", "F", "F", "F", "F", "F", "F", "Zn", "Zn", "Zn", "Zn", "Zn", "Zn", "Zn", "Zn", "Zn", "Zn", "F", "F", "F", "F", "F", "Ag", "Ag", "Ag", "Ag", "Ag", "Ag", "Ag", "Ag", "Ag", "Ag", "Ag", "Ag", "Ag", "Ag", "Ag", "Ag", "Ag", "Ag", "Ag", "Ag", "Ag", "Ag", "Ag", "Ag", "Ag", "Ag", "Ag", "Ag", "Ag", "Ag", "Ag", "Ag", "Ag", "Ag", "Ag", "Ag", "Ag", "Ag", "Ag", "Ag", "Ag", "Ag", "Ag", "Ag", "Ag", "Ag", "Ag", "Ag"], "positions_angstrom": [[-3.312, -12.477, 5.5], [-3.312, -9.358, 5.5], [-3.312, -6.24, 5.5], [-3.312, -3.122, 5.5], [-3.312, -0.003, 5.5], [-5.395, -10.916, 6.632], [-5.395, -7.797, 6.632], [-5.395, -4.679, 6.632], [-5.395, -1.56, 6.632], [-5.395, -14.034, 6.632], [-1.228, -10.916, 6.632], [-1.228, -7.797, 6.632], [-1.228, -4.679, 6.632], [-1.228, -1.56, 6.632], [-1.228, -14.034, 6.632], [-0.001, -12.475, 6.827], [-0.001, -9.356, 6.827], [-0.001, -6.238, 6.827], [-0.001, -3.12, 6.827], [-0.001, -0.001, 6.827], [-3.312, -10.917, 6.641], [-3.312, -7.799, 6.641], [-3.312, -4.68, 6.641], [-3.312, -1.562, 6.641], [-3.312, -14.036, 6.641], [-3.311, -12.475, 8.071], [-3.311, -9.356, 8.071], [-3.311, -6.238, 8.071], [-3.311, -3.12, 8.071], [-3.311, -0.001, 8.071], [-0.0, -12.474, 8.789], [-0.0, -9.355, 8.789], [-0.0, -6.237, 8.789], [-0.0, -3.119, 8.789], [-0.0, -0.0, 8.789], [-2.005, -10.914, 10.085], [-2.005, -7.796, 10.085], [-2.005, -4.678, 10.085], [-2.005, -1.559, 10.085], [-2.005, -14.033, 10.085], [-4.617, -10.914, 10.085], [-4.617, -7.796, 10.085], [-4.617, -4.678, 10.085], [-4.617, -1.559, 10.085], [-4.617, -14.033, 10.085], [-3.311, -12.474, 10.085], [-3.311, -9.355, 10.085], [-3.311, -6.237, 10.085], [-3.311, -3.118, 10.085], [-3.311, 0.0, 10.085], [0.0, -10.914, 10.085], [0.0, -7.796, 10.085], [0.0, -4.678, 10.085], [0.0, -1.559, 10.085], [0.0, -14.033, 10.085], [0.0, -12.472, 11.422], [-0.006, -9.352, 11.408], [0.012, -6.241, 11.417], [-0.011, -3.114, 11.412], [0.008, -0.002, 11.408], [-3.313, -12.472, 12.053], [-3.308, -9.344, 12.077], [-3.312, -6.251, 12.063], [-3.312, -3.102, 12.065], [-3.318, -0.01, 12.076], [-5.354, -10.895, 13.481], [-5.35, -7.824, 13.474], [-5.351, -4.643, 13.446], [-5.358, -1.576, 13.5], [-5.35, -14.03, 13.449], [-1.273, -10.909, 13.445], [-1.265, -7.777, 13.502], [-1.273, -4.706, 13.44], [-1.271, -1.529, 13.467], [-1.27, -14.05, 13.474], [-0.002, -12.472, 13.474], [-0.02, -9.355, 13.442], [0.039, -6.234, 13.464], [-0.041, -3.12, 13.452], [0.021, 0.004, 13.443], [-3.314, -10.898, 13.383], [-3.306, -7.801, 13.419], [-3.311, -4.674, 13.366], [-3.316, -1.553, 13.42], [-3.309, -14.045, 13.382], [-3.305, -12.47, 14.546], [-3.258, -9.357, 14.653], [-3.414, -6.225, 14.584], [-3.207, -3.124, 14.595], [-3.37, 0.004, 14.647], [-3.973, -3.498, 16.758], [-1.033, -2.183, 16.577], [-5.083, -0.876, 16.598], [-2.692, -6.054, 16.772], [-6.639, -4.78, 16.55], [-4.548, -9.989, 16.655], [-1.551, -8.658, 16.58], [-5.61, -7.365, 16.578], [-3.331, -12.576, 16.812], [-0.527, -11.279, 16.557], [-2.095, -15.149, 16.665], [-6.118, -13.859, 16.559], [-5.833, -2.833, 18.624], [-3.042, -1.511, 18.555], [-0.28, -0.222, 18.614], [-4.732, -5.457, 18.603], [-1.922, -4.088, 18.6], [-6.371, -9.324, 18.61], [-3.606, -8.04, 18.555], [-0.818, -6.714, 18.625], [-5.286, -11.936, 18.618], [-2.477, -10.582, 18.572], [-4.17, -14.554, 18.581], [-1.363, -13.198, 18.618], [-3.877, -3.475, 20.587], [-1.118, -2.176, 20.587], [-4.981, -0.876, 20.587], [-2.773, -6.074, 20.587], [-6.636, -4.774, 20.587], [-4.429, -9.972, 20.587], [-1.669, -8.672, 20.587], [-5.533, -7.373, 20.587], [-3.325, -12.57, 20.587], [-0.566, -11.271, 20.587], [-2.221, -15.169, 20.587], [-6.084, -13.87, 20.587], [-5.809, -2.825, 22.625], [-3.049, -1.526, 22.625], [-0.29, -0.226, 22.625], [-4.705, -5.424, 22.625], [-1.945, -4.124, 22.625], [-6.36, -9.322, 22.625], [-3.601, -8.023, 22.625], [-0.842, -6.723, 22.625], [-5.257, -11.92, 22.625], [-2.497, -10.621, 22.625], [-4.153, -14.519, 22.625], [-1.394, -13.22, 22.625]]}, "run_times": ["search of a film's placings with PET-MAD (138 atoms): 46 s on 16 vCPUs (AMD EPYC).", "r²SCAN+rVV10 relaxation of a slab, 5 runs (48 to 138 atoms): 49 to 404 s each on 16 vCPUs (AMD EPYC, Intel Xeon).", "r²SCAN+rVV10 levels of a slab (138 atoms): 124 s on 16 vCPUs (AMD EPYC)."]}